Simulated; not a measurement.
{"formula": "MnMoN2", "space_group": "Pbcm", "property": "shifts of the vibrations at Γ with pressure", "method": {"name": "harmonic modes at Γ, from force constants by displacements in r²SCAN, in cells with 2% less and more volume, with the shape and atoms relaxed, in the same magnetic order", "program": "The DFT code, with our own scripts for the modes and their slopes", "known_error": "We haven't tested a magnet's slopes against measurement, but in 14 insulators without moments, half of 62 measured slopes, all under 10 cm⁻¹ per GPa, were met within 0.4."}, "notes": ["A Grüneisen parameter is −d ln ν/d ln V, and a slope is that times the frequency over the bulk modulus, both at zero pressure and 0 K.", "In our tests, two codes' Grüneisen parameters differed by up to 0.15 for lines above 170 cm⁻¹, and mostly by up to 0.4 for those from 90 to 150, and none under 90 was compared. For a line near 90 cm⁻¹ that pressure softens fast, they were −5.9 and −4.4.", "Polar modes are taken at their transverse frequencies.", "The remaining notes are on the crystal's structure and ground state.", "r²SCAN can choose the wrong magnetic order, or give one to a crystal that really has none."], "caution": "The crystal's structure or ground state is in some doubt; see the notes after the results.", "values": {"highest_mode_slope_cm-1_per_GPa": 2.4, "highest_mode_gruneisen_parameter": 0.88, "least_gruneisen_parameter_of_modes_from_50_cm-1": 0.59, "modes": [{"frequency_cm-1": 73, "symmetry": "B1g", "allowed_in": "Raman", "gruneisen_parameter": 3.7, "slope_cm-1_per_GPa": 1.1, "kinetic_energy_and_motion": "Mo 81%, N 18%"}, {"frequency_cm-1": 73, "symmetry": "Ag", "allowed_in": "Raman", "gruneisen_parameter": 3.4, "slope_cm-1_per_GPa": 1.0, "kinetic_energy_and_motion": "Mo 77%, N 17%"}, {"frequency_cm-1": 79, "symmetry": "B1u", "allowed_in": "infrared", "gruneisen_parameter": 4.6, "slope_cm-1_per_GPa": 1.4, "kinetic_energy_and_motion": "Mn 99%"}, {"frequency_cm-1": 88, "symmetry": "Au", "allowed_in": "neither Raman nor infrared", "gruneisen_parameter": 4.4, "slope_cm-1_per_GPa": 1.5, "kinetic_energy_and_motion": "Mn 99%"}, {"frequency_cm-1": 97, "symmetry": "B2u", "allowed_in": "infrared", "gruneisen_parameter": 4.9, "slope_cm-1_per_GPa": 1.9, "kinetic_energy_and_motion": "Mn 69%, Mo 27%"}, {"frequency_cm-1": 108, "symmetry": "B3u", "allowed_in": "infrared", "gruneisen_parameter": 4.7, "slope_cm-1_per_GPa": 2.0, "kinetic_energy_and_motion": "Mn 69%, Mo 27%"}, {"frequency_cm-1": 133, "symmetry": "B3g", "allowed_in": "Raman", "gruneisen_parameter": 2.8, "slope_cm-1_per_GPa": 1.5, "kinetic_energy_and_motion": "Mn 100%"}, {"frequency_cm-1": 135, "symmetry": "Ag", "allowed_in": "Raman", "gruneisen_parameter": 2.7, "slope_cm-1_per_GPa": 1.4, "kinetic_energy_and_motion": "Mn 94%"}, {"frequency_cm-1": 163, "symmetry": "B2g", "allowed_in": "Raman", "gruneisen_parameter": 2.4, "slope_cm-1_per_GPa": 1.6, "kinetic_energy_and_motion": "Mn 75%, Mo 24%"}, {"frequency_cm-1": 202, "symmetry": "B3g", "allowed_in": "Raman", "gruneisen_parameter": 1.39, "slope_cm-1_per_GPa": 1.1, "kinetic_energy_and_motion": "Mo 82%, N 18%"}, {"frequency_cm-1": 205, "symmetry": "B1g", "allowed_in": "Raman", "gruneisen_parameter": 2.32, "slope_cm-1_per_GPa": 1.9, "kinetic_energy_and_motion": "Mn 98%"}, {"frequency_cm-1": 228, "symmetry": "B1g", "allowed_in": "Raman", "gruneisen_parameter": 1.4, "slope_cm-1_per_GPa": 1.3, "kinetic_energy_and_motion": "Mn 96%"}, {"frequency_cm-1": 235, "symmetry": "B2g", "allowed_in": "Raman", "gruneisen_parameter": 1.42, "slope_cm-1_per_GPa": 1.3, "kinetic_energy_and_motion": "Mn 100%"}, {"frequency_cm-1": 241, "symmetry": "B2u", "allowed_in": "infrared", "gruneisen_parameter": 0.69, "slope_cm-1_per_GPa": 0.7, "kinetic_energy_and_motion": "Mo 86%"}, {"frequency_cm-1": 245, "symmetry": "Ag", "allowed_in": "Raman", "gruneisen_parameter": 0.73, "slope_cm-1_per_GPa": 0.7, "kinetic_energy_and_motion": "Mo 88%"}, {"frequency_cm-1": 257, "symmetry": "Au", "allowed_in": "neither Raman nor infrared", "gruneisen_parameter": 1.08, "slope_cm-1_per_GPa": 1.1, "kinetic_energy_and_motion": "Mo 88%"}, {"frequency_cm-1": 276, "symmetry": "B2u", "allowed_in": "infrared", "gruneisen_parameter": 1.14, "slope_cm-1_per_GPa": 1.2, "kinetic_energy_and_motion": "Mn 98%"}, {"frequency_cm-1": 290, "symmetry": "B1u", "allowed_in": "infrared", "gruneisen_parameter": 1.95, "slope_cm-1_per_GPa": 2.2, "kinetic_energy_and_motion": "Mn 69%, Mo 21%; stretches Mn–N"}, {"frequency_cm-1": 294, "symmetry": "B2g", "allowed_in": "Raman", "gruneisen_parameter": 1.21, "slope_cm-1_per_GPa": 1.4, "kinetic_energy_and_motion": "Mo 68%, Mn 24%"}, {"frequency_cm-1": 351, "symmetry": "B3u", "allowed_in": "infrared", "gruneisen_parameter": 1.15, "slope_cm-1_per_GPa": 1.6, "kinetic_energy_and_motion": "Mo 97%"}, {"frequency_cm-1": 352, "symmetry": "B1g", "allowed_in": "Raman", "gruneisen_parameter": 1.21, "slope_cm-1_per_GPa": 1.7, "kinetic_energy_and_motion": "Mo 93%"}, {"frequency_cm-1": 459, "symmetry": "B2g", "allowed_in": "Raman", "gruneisen_parameter": 1.19, "slope_cm-1_per_GPa": 2.2, "kinetic_energy_and_motion": "N 99%; stretches Mo–N and Mn–N"}, {"frequency_cm-1": 460, "symmetry": "Au", "allowed_in": "neither Raman nor infrared", "gruneisen_parameter": 1.22, "slope_cm-1_per_GPa": 2.2, "kinetic_energy_and_motion": "N 97%; stretches Mo–N and Mn–N"}, {"frequency_cm-1": 465, "symmetry": "B1u", "allowed_in": "infrared", "gruneisen_parameter": 1.28, "slope_cm-1_per_GPa": 2.4, "kinetic_energy_and_motion": "N 100%; stretches Mo–N and Mn–N"}, {"frequency_cm-1": 482, "symmetry": "B3g", "allowed_in": "Raman", "gruneisen_parameter": 1.26, "slope_cm-1_per_GPa": 2.4, "kinetic_energy_and_motion": "N 100%; stretches Mo–N and Mn–N"}, {"frequency_cm-1": 496, "symmetry": "B1u", "allowed_in": "infrared", "gruneisen_parameter": 1.24, "slope_cm-1_per_GPa": 2.4, "kinetic_energy_and_motion": "N 99%; stretches Mo–N and Mn–N"}, {"frequency_cm-1": 501, "symmetry": "Au", "allowed_in": "neither Raman nor infrared", "gruneisen_parameter": 1.42, "slope_cm-1_per_GPa": 2.8, "kinetic_energy_and_motion": "N 94%; stretches Mo–N and Mn–N"}, {"frequency_cm-1": 504, "symmetry": "B3g", "allowed_in": "Raman", "gruneisen_parameter": 1.27, "slope_cm-1_per_GPa": 2.5, "kinetic_energy_and_motion": "N 100%; stretches Mo–N and Mn–N"}, {"frequency_cm-1": 506, "symmetry": "B2g", "allowed_in": "Raman", "gruneisen_parameter": 1.39, "slope_cm-1_per_GPa": 2.8, "kinetic_energy_and_motion": "N 99%; stretches Mn–N and Mo–N"}, {"frequency_cm-1": 506, "symmetry": "B2u", "allowed_in": "infrared", "gruneisen_parameter": 1.35, "slope_cm-1_per_GPa": 2.7, "kinetic_energy_and_motion": "N 88%; stretches Mo–N"}, {"frequency_cm-1": 512, "symmetry": "Ag", "allowed_in": "Raman", "gruneisen_parameter": 1.36, "slope_cm-1_per_GPa": 2.8, "kinetic_energy_and_motion": "N 88%; stretches Mo–N and Mn–N"}, {"frequency_cm-1": 528, "symmetry": "B3u", "allowed_in": "infrared", "gruneisen_parameter": 1.07, "slope_cm-1_per_GPa": 2.2, "kinetic_energy_and_motion": "N 81%, Mo 19%; stretches Mo–N"}, {"frequency_cm-1": 529, "symmetry": "B2u", "allowed_in": "infrared", "gruneisen_parameter": 1.08, "slope_cm-1_per_GPa": 2.3, "kinetic_energy_and_motion": "N 80%, Mo 20%; stretches Mo–N"}, {"frequency_cm-1": 531, "symmetry": "B1g", "allowed_in": "Raman", "gruneisen_parameter": 1.01, "slope_cm-1_per_GPa": 2.1, "kinetic_energy_and_motion": "N 86%; stretches Mo–N and Mn–N"}, {"frequency_cm-1": 543, "symmetry": "Ag", "allowed_in": "Raman", "gruneisen_parameter": 1.08, "slope_cm-1_per_GPa": 2.3, "kinetic_energy_and_motion": "N 82%, Mo 18%; stretches Mo–N"}, {"frequency_cm-1": 568, "symmetry": "B1g", "allowed_in": "Raman", "gruneisen_parameter": 1.13, "slope_cm-1_per_GPa": 2.5, "kinetic_energy_and_motion": "N 95%; stretches Mo–N and Mn–N"}, {"frequency_cm-1": 581, "symmetry": "B3u", "allowed_in": "infrared", "gruneisen_parameter": 1.02, "slope_cm-1_per_GPa": 2.4, "kinetic_energy_and_motion": "N 97%; stretches Mo–N and Mn–N"}, {"frequency_cm-1": 582, "symmetry": "B2g", "allowed_in": "Raman", "gruneisen_parameter": 1.28, "slope_cm-1_per_GPa": 3.0, "kinetic_energy_and_motion": "N 93%; stretches Mo–N and Mn–N"}, {"frequency_cm-1": 589, "symmetry": "Au", "allowed_in": "neither Raman nor infrared", "gruneisen_parameter": 1.19, "slope_cm-1_per_GPa": 2.8, "kinetic_energy_and_motion": "N 97%; stretches Mo–N and Mn–N"}, {"frequency_cm-1": 604, "symmetry": "B3u", "allowed_in": "infrared", "gruneisen_parameter": 1.09, "slope_cm-1_per_GPa": 2.6, "kinetic_energy_and_motion": "N 100%; stretches Mo–N and Mn–N"}, {"frequency_cm-1": 614, "symmetry": "B1g", "allowed_in": "Raman", "gruneisen_parameter": 1.09, "slope_cm-1_per_GPa": 2.7, "kinetic_energy_and_motion": "N 97%; stretches Mo–N and Mn–N"}, {"frequency_cm-1": 631, "symmetry": "B1u", "allowed_in": "infrared", "gruneisen_parameter": 0.94, "slope_cm-1_per_GPa": 2.3, "kinetic_energy_and_motion": "N 75%, Mo 25%; stretches Mo–N"}, {"frequency_cm-1": 651, "symmetry": "B2u", "allowed_in": "infrared", "gruneisen_parameter": 0.59, "slope_cm-1_per_GPa": 1.5, "kinetic_energy_and_motion": "N 99%; stretches Mn–N and Mo–N"}, {"frequency_cm-1": 666, "symmetry": "Ag", "allowed_in": "Raman", "gruneisen_parameter": 0.63, "slope_cm-1_per_GPa": 1.7, "kinetic_energy_and_motion": "N 100%; stretches Mn–N and Mo–N"}, {"frequency_cm-1": 679, "symmetry": "B3g", "allowed_in": "Raman", "gruneisen_parameter": 0.88, "slope_cm-1_per_GPa": 2.4, "kinetic_energy_and_motion": "N 82%, Mo 18%; stretches Mo–N and Mn–N"}], "bulk_modulus_GPa": 252, "percent_change_of_axes_for_1_percent_of_volume": {"a": 0.34, "b": 0.33, "c": 0.34}}, "structure": {"cell": {"a": 2.896, "b": 5.037, "c": 11.014}, "sites": [["Mn", "4c", 0.2117, 0.25, 0], ["Mo", "4d", 0.2504, 0.249, 0.25], ["N", "8e", 0.2527, 0.5839, 0.6319]], "relaxed_in": "r²SCAN", "starting_structure": "a calculated one from the Materials Project"}, "ground_state": {"method": "r²SCAN", "program": "dft", "energy_above_hull_meV_per_atom": 11, "magnetic_order": "antiferromagnetic"}, "notes_on_the_results": {"notes": ["A separate calculation of its harmonic spectrum, by frozen waves, found no imaginary mode at its own wavevectors.", "The remaining notes are on the crystal's structure and ground state.", "The crystal's relaxation began in space group P6_3/mmc with 8 atoms in the primitive cell, and didn't keep that symmetry.", "The crystal lies 11 meV per atom above another structure of this formula, one from our own calculations in space group P6_3/mmc.", "A non-collinear magnetic order, of which none was calculated, is likely to be lower.", "Without a U, the gap in r²SCAN of a compound with moments on an open d shell can be several times too narrow."]}, "run_times": {"this_property": ["r²SCAN relaxation in a fixed cell, 6 runs (32 atoms, 120 k-points, spin-polarised): from 26 s (1 step) to 70 s (5 steps) on 16 vCPUs, summing to 4.4 min.", "r²SCAN finite-difference Γ-point phonons with their ground state, 3 runs (32 atoms, 120 k-points, spin-polarised): 12 to 24 min each on 16 vCPUs (AMD EPYC), summing to 49 min.", "Together these used 14 vCPU-hours."]}}